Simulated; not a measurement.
{"formula": "BaAgTeF", "space_group": "P4/nmm", "property": "Seebeck coefficient against doping and temperature", "of": {"carriers": "electrons"}, "method": {"name": "Boltzmann equation at a constant relaxation time, on r²SCAN's bands with spin–orbit coupling and without rVV10", "program": "The DFT code and BoltzTraP2 26.3.1", "known_error": "In our only tests with gaps over 1 eV in r²SCAN, on three oxides and TiCoSb, whose gaps reach 2.2 eV, it fell short of all 14 measured coefficients, typically by a third. Our checks add no k-points between the lines that a note describes, so a value can occasionally be off by several times what they show, above all where many bands cross near an edge, as in a supercell."}, "notes": ["Each mass is that of one parabolic band with as many electrons and the same conductivity or Seebeck coefficient.", "The values without an axis are for grains of all orientations side by side.", "While one sign of carrier conducts, the coefficient depends on how the relaxation time changes with energy, and not on its length. The second set of values has scattering in proportion to the density of states, which in doped crystals missed measurements by more, nearly always falling short, and sometimes had the wrong sign.", "Doping only moves the Fermi level in the static crystal's bands, which is crude at 10²¹ per cm³. Phonon drag and polarons are left out, and whether the crystal can be so doped or so heated isn't calculated.", "The remaining notes are on the crystal's structure and ground state.", "r²SCAN+rVV10 puts Cu's and Ag's filled d levels too high, so such a compound's gap is typically 0.6 to 1.1 eV too narrow, and can close.", "With spin–orbit coupling a gap in r²SCAN+rVV10 is usually too narrow, so it needn't be nearer the real one than the gap without."], "caution": "Some of these results are doubtful; see the notes after them.", "structure": {"origin_choice": 2, "cell": {"a": 4.529, "c": 9.544}, "sites": [["Ag", "2a", 0.75, 0.25, 0], ["Ba", "2c", 0.25, 0.25, 0.3538], ["Te", "2c", 0.25, 0.25, 0.8129], ["F", "2b", 0.75, 0.25, 0.5]], "relaxed_in": "r²SCAN+rVV10", "starting_structure": "a calculated one from the Materials Project"}, "values": {"net_doping_per_cm3": [1e+18, 1e+19, 1e+20, 1e+21], "seebeck_coefficient_microvolt_per_K": {"300 K": [-347, -164, -62, null], "600 K": [-453, -262, -124, -79], "900 K": [-541, -348, -189, -115]}, "seebeck_coefficient_with_scattering_by_density_of_states_microvolt_per_K": {"300 K": [-297, -118, -4, null], "600 K": [-382, -190, -37, 36], "900 K": [-443, -248, -78, 19]}, "seebeck_coefficient_by_axis_microvolt_per_K": {"a": {"300 K": [-346, -163, -64, null], "600 K": [-453, -262, -127, -73], "900 K": [-542, -349, -190, -107]}, "c": {"300 K": [-351, -168, -56, null], "600 K": [-453, -261, -115, -97], "900 K": [-538, -345, -186, -136]}}, "conductivity_over_relaxation_time_1e18_per_ohm_m_s": {"300 K": [0.083, 0.81, 6.5, null], "600 K": [0.074, 0.73, 6.2, 34], "900 K": [0.062, 0.61, 5.3, 30]}, "conductivity_over_relaxation_time_by_axis_1e18_per_ohm_m_s": {"a": {"300 K": [0.09, 0.86, 6.9, null], "600 K": [0.079, 0.77, 6.6, 38], "900 K": [0.066, 0.65, 5.7, 32]}, "c": {"300 K": [0.071, 0.69, 5.9, null], "600 K": [0.065, 0.63, 5.3, 27], "900 K": [0.053, 0.52, 4.4, 25]}}, "undoped_seebeck_coefficient_microvolt_per_K": {"900 K": -368}, "undoped_seebeck_coefficient_with_scattering_by_density_of_states_microvolt_per_K": {"900 K": -866}, "undoped_seebeck_coefficient_by_axis_microvolt_per_K": {"a": {"900 K": -166}, "c": {"900 K": -1236}}, "undoped_conductivity_over_relaxation_time_1e18_per_ohm_m_s": {"900 K": 2.6e-05}, "undoped_conductivity_over_relaxation_time_by_axis_1e18_per_ohm_m_s": {"a": {"900 K": 3.2e-05}, "c": {"900 K": 1.5e-05}}, "undoped_carriers_of_each_sign_per_cm3": {"900 K": 280000000000000.0}, "fermi_level_above_the_conduction_band_bottom_eV": {"300 K": [-0.04, 0.04, 0.2, null], "600 K": [-0.14, -0.01, 0.18, 0.46], "900 K": [-0.27, -0.09, 0.13, 0.41]}, "conductivity_mass_in_electron_masses": {"300 K": [0.34, 0.35, 0.43, null], "600 K": [0.38, 0.39, 0.46, 0.83], "900 K": [0.46, 0.46, 0.54, 0.95]}, "seebeck_mass_in_electron_masses": {"300 K": [0.32, 0.32, 0.45, null], "600 K": [0.36, 0.38, 0.5, 1.4], "900 K": [0.48, 0.5, 0.63, 1.4]}, "highest_power_factor_over_relaxation_time_1e10_W_per_m_K2_s": {"300 K": 5.9, "600 K": 21, "900 K": 39}, "doping_at_that_power_factor_per_cm3": {"300 K": 1e+21, "600 K": 1e+21, "900 K": 1e+21}, "seebeck_coefficient_at_that_power_factor_microvolt_per_K": {"300 K": -40, "600 K": -79, "900 K": -115}, "with_a_coefficient_of_at_least_100_microvolt_per_K": {"highest_power_factor_over_relaxation_time_1e10_W_per_m_K2_s": {"300 K": 2.2, "600 K": 12}, "doping_at_that_power_factor_per_cm3": {"300 K": 2e+19, "600 K": 2e+20}, "seebeck_coefficient_at_that_power_factor_microvolt_per_K": {"300 K": -131, "600 K": -101}}, "gap_of_these_bands_eV": 1.93}, "ground_state": {"method": "r²SCAN+rVV10", "program": "dft", "energy_above_hull_meV_per_atom": 0, "magnetic_order": "none"}, "notes_on_the_results": {"notes": ["The bands have a gap of 1.93 eV, against a gap of 2.14 eV without spin–orbit coupling.", "Within 0.3 eV of their bottom, the conduction bands have minima at Γ (one valley) and at Γ (one valley, 0.21 eV higher).", "The sums count the calculated bands' states within 1.2 eV of the band edges, with BoltzTraP2's limit on the Fermi function's argument (fd._FD_XMAX) set to 60. For the second set, our script finds the mean squared velocity at each energy in bins of 0.005 meV, on up to eight randomly shifted k-meshes.", "BoltzTraP2 interpolated the bands from 193 k-points that symmetry leaves distinct, and misses further points near the edges by about 1 meV. The crystal's lattice planes lie up to 9.5 Å apart, so each k-point near a band edge was put on a line of 12 across the zone, at right angles to those planes. As a check, the sums were repeated with lines of half as many, and with a Fourier series that is smoother from one line to the next, each time with other random shifts. That changes the given tables of Seebeck coefficients and conductivities by 2% or less, with a coefficient's size taken as at least 86 μV/K and at most 500.", "The undoped values hang on the gap, and the coefficient above all on the assumption that electrons and holes have the same relaxation time. At 900 K they hold only for a perfect crystal, since a real one's defects can outnumber so few carriers. At 300 and 600 K so few carriers cross the gap that they aren't given.", "A null Seebeck coefficient at one doping is where the Fermi level would lie over 0.5 eV beyond the gap, which wasn't calculated.", "The highest power factor is sought among the dopings of 10¹⁷ to 10²¹ per cm³ that give the coefficient the carriers' own sign, and leave the Fermi level within 0.5 eV of the gap. At 300, 600 and 900 K it is still rising at one of those limits. At 300 and 600 K its coefficient is under 100 μV/K in size, so the carriers' own conduction of heat would leave a poor thermoelectric."]}, "run_times": {"this_property": ["r²SCAN single point, 2 runs (8 atoms): 11 s (75 k-points) and 11 s (192 k-points) on 4 vCPUs (AMD EPYC).", "r²SCAN single point with band energies, 2 runs (8 atoms, 75 k-points): 9 s (bands at 3 k-points) and 17 s (bands at 58 k-points) on 4 vCPUs (AMD EPYC).", "r²SCAN+SOC single point with band energies, 3 runs (8 atoms, 75 k-points): from 11 s (bands at 30 k-points) to 15 s (bands at 52 k-points) on 16 vCPUs (AMD EPYC), summing to 37 s.", "r²SCAN+SOC single point with band energies (8 atoms, 75 k-points, bands at 117 k-points): 2.4 min on 4 vCPUs (Intel Xeon).", "BoltzTraP2, band interpolation and Boltzmann transport, 3 runs (8 atoms, 7 bands): from 14 s (193 irreducible k-points) to 20 s (122 irreducible k-points) on 4 vCPUs (Intel Xeon), summing to 50 s.", "BoltzTraP2, band interpolation and search for valleys (8 atoms, 7 bands, 82 irreducible k-points): 2 s on 4 vCPUs (AMD EPYC).", "Together these used 26 vCPU-minutes."]}}